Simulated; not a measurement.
{"formula": "GdCu2O4", "space_group": "I4_1/a", "property": "altermagnetism and spin splitting", "method": {"name": "r²SCAN", "program": "dft", "known_error": "Its classing of a given order agreed with a second analysis for all 137 antiferromagnets in our tests, and r²SCAN overstated the largest splitting by 40% in the one metal that we set against photoemission (Yang et al., arXiv:2405.12575)."}, "notes": ["These values belong to the calculated collinear order, which may well not be the real one, and another order would have others.", "A mean splitting is over a k-mesh with points where symmetry allows no splitting, which in our tests made it typically 5% too low, and can hide most of a small one.", "The remaining notes are on the crystal's structure and ground state.", "r²SCAN can choose the wrong magnetic order, or give one to a crystal that really has none."], "caution": "The crystal's structure or ground state is in some doubt; see the notes after the results.", "structure": {"origin_choice": 2, "cell": {"a": 5.692, "c": 9.613}, "sites": [["Gd", "4a", 0, 0.25, 0.125], ["Cu", "8d", 0, 0, 0.5], ["O", "16f", 0.145, 0.0365, 0.3238]], "relaxed_in": "r²SCAN", "starting_structure": "a calculated one from the Alexandria database"}, "values": {"is_altermagnet": true, "largest_spin_moment_within_a_sphere_μB": 6.89, "wave_type": "d", "mean_splitting_in_the_top_1_eV_of_filled_states_eV": 0.03, "mean_splitting_in_the_bottom_1_eV_of_empty_states_eV": 0.066, "largest_splitting_in_those_filled_states_eV": 0.123, "is_clearly_below_other_sorts_of_order": false, "best_other_order_less_best_altermagnet_meV_per_magnetic_atom": null}, "ground_state": {"method": "r²SCAN", "program": "dft", "energy_above_hull_meV_per_atom": 0, "magnetic_order": "antiferromagnetic", "kind_of_order_is_decided_in_this_method": false}, "notes_on_the_results": {"notes": ["In the calculated order, Cu spins are opposed in all of the Cu–Cu pairs at 2.85 Å. In the calculated order, Gd spins are opposed in all of the Gd–Gd pairs at 3.72 Å. The real crystal's pattern can be another.", "It is an altermagnet, of d-wave type. No translation or inversion takes one spin's atoms to the other's, but a glide reflection does. So the two spins' bands are split, with a sign that changes across two surfaces through Γ. Of the orders that were searched, the best that isn't an altermagnet came out no higher than it. That compares the best order of each sort on the structure and k-points of the search's rougher runs, and so leaves out what each gains by relaxing. An order that alternates from cell to cell is no altermagnet. For each of the 5 distinct ways to double the cell, the one that is most like this order was also run, with no atom moved from this order's own relaxed structure. The lowest of those, which alternates across the (001) planes, lies 1.9 meV per magnetic atom higher.", "The splittings leave out spin–orbit coupling, and are between each band and the same band of the other spin at its k-point. The largest splitting found in the top 1 eV of the filled states is 0.12 eV, between −0.14 and −0.02 eV from the valence top, at a point near k = (0.1, 0.22, 0.61). Bands are paired in order of energy, which understates a splitting where they cross. Here k is in the reciprocal axes of the conventional cell.", "The remaining notes are on the crystal's structure and ground state.", "The magnetic order is undecided, since the runs disagree on how the lowest states rank.", "In its magnetic order, a distortion strains the crystal by up to 1.7% and shifts atoms by up to 0.05 Å, which is averaged out in the structure that is given.", "Without a U, the gap in r²SCAN of a compound with moments on an open d shell can be several times too narrow."]}, "run_times": {"this_property": ["r²SCAN single point, 6 runs (spin-polarised): from 21 s (14 atoms, 128 k-points) to 44 s (28 atoms, 64 k-points) on 16 vCPUs (AMD EPYC), summing to 3.5 min."]}}